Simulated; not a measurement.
{"molecule": "ZnCl(OiPr)", "what": "The cross section and rate for the ionisation of chloro(isopropoxo)zinc by electrons, with its polarisability, in the gas", "formula": "C3H7ClOZn", "ligands": {"OiPr": "isopropoxo"}, "about": "Each species is calculated as one molecule in vacuum, in its lowest form found. Molecules are chosen to fill series, and some have never been made.", "series": ["The ions of MCl(OiPr), in the gas", "The ions of Zn(OiPr)X, in the gas", "The ions of ZnClX, in the gas", "The ions of ZnCl₂₋ₙ(OiPr)ₙ, in the gas"], "method": {"structure": "The lowest form found of the neutral, a singlet, from starts that the learned potential OrbMol-v2 proposed. It was relaxed in ωB97X-D3(BJ), in PySCF.", "cross_section": "The binary-encounter-Bethe (BEB) model of Kim and Rudd (Phys. Rev. A 50, 3954), a formula with no fitted constant, on the binding and kinetic energies of Hartree–Fock orbitals from PySCF 2.15.1. Those are in def2-TZVP. The level with the largest share (96%) of the orbital that ωB97X-D3(BJ)'s ion lacks is moved to ωB97M-V's vertical ionisation energy, as is any that lies above that, and the others keep Hartree–Fock's energies, which are often too deep. The rates depend strongly on those levels, so they're rougher than the peak. It's the total over all the ions that a collision gives, but leaves out excitation followed by autoionisation. Orbitals of like energies are listed together. Atoms beyond Ne have that basis uncontracted, and SBKJC core potentials, after Huo and Kim (Chem. Phys. Lett. 319, 576). Ionisation from those cores is left out.", "on_G₀W₀'s_levels": "The same sum, on ωB97X-D3(BJ)'s orbitals in that basis, with their binding energies from PySCF's G₀W₀ (density-fitted, by analytic continuation), and with no level moved. Each estimates a band of the photoelectron spectrum, without spin–orbit coupling, though beyond about 20 eV a real band often breaks up into satellites. Levels that DFT puts deeper than 40 eV only keep DFT's energies, and are marked so. A level's make-up is Löwdin's, in the free atoms' orbitals.", "dipole_and_polarisability": "ωB97M-V without its VV10 term, in PySCF, with all electrons in x2c-TZVPPall and diffuse functions. The polarisability is the electronic part alone, from the dipole in small static fields."}, "checks_against_measurements": ["On 13 measured peak cross sections of main-group molecules (etchants, CO2 and halides of Si, Ga, Ge and Sn), BEB on Hartree–Fock's levels is off by a mean of 1.54 Å² (20.6%), and it misses the limits that were set beforehand (20% in values, 50% in their differences, and 85% of those with the right sign). Its mean signed error is -9.8%, and its largest is 3.71 Å². Its differences between related molecules are 38% off, and 10 of the 11 that are clearly not zero have the right sign. On those 13, BEB on G₀W₀'s levels is off by 22.7%, and misses the limits too. On 7 more (alcohols, oxides of nitrogen and C2H2), which are too few to judge, the two are off by 12.5% and 20.6%, or 16.1% and 19.5% with a rough value for SiMe4.", "The rates, and the cross sections away from the peak, aren't checked.", "On 240 measured photoelectron bands up to 20 eV, of 50 small closed-shell molecules with no metal (matched in order), G₀W₀ is off by a mean of 0.24 eV (1.6%) and at most 1.0 eV, which passes the limit of 3% that was set beforehand. On 58 measured first bands of closed shells, many with heavy atoms, G₀W₀ is off by a mean of 0.15 eV (1.3%) and at most 0.5 eV, which passes the limit of 3% that was set beforehand. Radicals' aren't checked.", "On 16 measured polarisabilities (of hydrides, halides, three metallocenes and OsO4), ωB97M-V is off by a mean of 0.31 Å³ (3.6%), which passes the limit of 6% that was set beforehand, as do its trends. It had no case like this one, so this counts as unchecked."], "vertical_ionisation_energy_eV": {"ωB97M-V": 9.8, "PBE0-D3(BJ)": 9.61, "r²SCAN-D4": 9.43, "B2GP-PLYP-D3(BJ)": 9.91, "CCSD(T)": 9.94}, "Hartree–Fock_orbitals_[binding_eV,kinetic_eV,electrons]": [[11.4, 58.0, 2, "moved to the ionisation energy"], [11.6, 50.6, 2], [12.3, 26.0, 4], [13.7, 34.0, 4], [14.0, 34.4, 2], [14.7, 46.0, 2], [14.9, 27.0, 2], [16.2, 35.6, 2], [16.6, 40.8, 2], [17.6, 33.2, 2], [21.1, 93.4, 2], [22.7, 240.9, 2], [22.9, 300.3, 6], [23.0, 267.4, 2], [25.6, 35.4, 2], [28.2, 41.5, 2], [29.0, 22.0, 2], [35.5, 68.9, 2], [107.4, 151.1, 6], [159.6, 79.1, 2], [305.9, 436.0, 6], [558.5, 794.5, 2]], "BEB_cross_section_Å²": {"10 eV": 0.0174, "12 eV": 0.233, "15 eV": 1.42, "20 eV": 4.54, "30 eV": 9.2, "50 eV": 13.5, "70 eV": 14.6, "100 eV": 14.5, "200 eV": 12.0, "500 eV": 7.43, "1000 eV": 4.64}, "its_peak": {"eV": 82, "Å²": 14.7}, "BEB_rate_coefficient_for_Maxwellian_electrons_m³_per_s": {"kT = 2 eV": {"value": 2.2e-16, "with_the_methods'_highest_and_lowest_ionisation_energies": [2.1e-16, 2.4e-16]}, "kT = 3 eV": {"value": 2.1e-15, "with_the_methods'_highest_and_lowest_ionisation_energies": [2.1e-15, 2.2e-15]}, "kT = 5 eV": {"value": 1.6e-14, "with_the_methods'_highest_and_lowest_ionisation_energies": [1.6e-14, 1.6e-14]}, "kT = 10 eV": {"value": 9.1e-14, "with_the_methods'_highest_and_lowest_ionisation_energies": [9e-14, 9.2e-14]}}, "on_G₀W₀'s_levels": {"G₀W₀_levels_[binding_eV,kinetic_eV,electrons,make-up]": [[10.1, 65.3, 2, "70% O 2p"], [10.6, 55.7, 2, "55% O 2p"], [11.8, 29.3, 4, "94% Cl 3p"], [13.0, 34.8, 2, "59% C 2p, 30% H 1s"], [13.0, 41.4, 2, "33% C 2p, 29% H 1s"], [13.2, 30.9, 2, "57% Cl 3p"], [13.8, 55.9, 2, "34% C 2p, 25% O 2p"], [14.2, 28.1, 2, "58% C 2p, 38% H 1s"], [15.0, 37.0, 2, "63% C 2p"], [15.4, 59.9, 2, "45% C 2p"], [16.2, 44.4, 2, "58% C 2p, 21% H 1s"], [17.9, 216.1, 2, "67% Zn 3d"], [18.2, 291.5, 8, "96% Zn 3d"], [19.7, 73.9, 2, "21% C 2s, 21% H 1s"], [22.8, 36.0, 2, "48% C 2s, 33% H 1s"], [24.6, 43.2, 2, "50% C 2s, 22% H 1s"], [24.7, 18.9, 2, "90% Cl 3s"], [30.1, 68.5, 2, "62% O 2s"], [91.6, 150.4, 6, "100% Zn 3p", "DFT's"], [138.8, 78.7, 2, "100% Zn 3s", "DFT's"], [280.0, 435.5, 6, "99% C 1s", "DFT's"], [522.4, 793.9, 2, "100% O 1s", "DFT's"]], "BEB_cross_section_Å²": {"12 eV": 0.307, "15 eV": 1.85, "20 eV": 5.29, "30 eV": 10.4, "50 eV": 14.9, "70 eV": 16.1, "100 eV": 16.0, "200 eV": 13.3, "500 eV": 8.25, "1000 eV": 5.16}, "its_peak": {"eV": 81, "Å²": 16.2}, "BEB_rate_coefficient_for_Maxwellian_electrons_m³_per_s": {"kT = 2 eV": 2.7e-16, "kT = 3 eV": 2.5e-15, "kT = 5 eV": 1.8e-14, "kT = 10 eV": 1e-13}, "agreement": "Its first level, at 10.12 eV, is 3% above ωB97M-V's vertical ionisation energy. Its peak is 10% above that on Hartree–Fock's levels, and its rate at kT = 3 eV is 21% above theirs."}, "in_ωB97M-V": {"dipole_moment_D": 1.99, "mean_polarisability_Å³": 11.8}, "atoms_in_ωB97X-D3(BJ)_Å": "Zn 0.000 0.000 0.000; Cl 0.024 2.083 -0.131; C 1.233 -2.225 2.027; C 0.953 -2.546 0.561; C 2.196 -2.373 -0.308; O -0.124 -1.765 0.067; H 0.318 -2.339 2.627; H 2.012 -2.883 2.446; H 1.589 -1.182 2.131; H 0.622 -3.599 0.491; H 3.014 -3.037 0.015; H 1.963 -2.592 -1.361; H 2.568 -1.333 -0.244", "run_times": ["ωB97X-D3(BJ) relaxations of a neutral species, with its vibrations, and its single points in four functionals and with spin–orbit coupling, and its ions at that structure, its Hartree–Fock orbitals and its dipole in small fields, in PySCF (13 atoms): 553 s on 8 vCPUs (Intel Xeon).", "ωB97X-D3(BJ) single points of a neutral and its cation, with the neutral's Hartree–Fock orbitals and G0W0 levels, in PySCF (13 atoms): 74 s on 4 vCPUs (AMD EPYC)."]}